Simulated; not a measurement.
{"formula": "La2Al3", "space_group": "Fdd2", "property": "Bader charges", "method": {"name": "r²SCAN, with Bader's analysis of the density", "program": "our DFT code", "known_error": "In our tests on over 100 crystals, our DFT code's and VASP's mean charges of an element differed by 0.01 e in the median, and by about 0.3 e at most, in perchlorates, where our DFT code's match a calculation with all the electrons."}, "notes": ["Sites are numbered by element in the order of the structure's list, and are given only where an element's atoms differ by 0.05 e or more.", "A Bader charge is not an oxidation state: in a salt it's usually smaller, and in an alloy it also counts how the atoms share the space.", "Our own script averages the atoms' charges, and gives any maximum of the density on a bond between two like atoms of a non-metal or metalloid to those atoms.", "Electrons between the atoms, as in an electride, count as an atom's unless the density has a maximum there."], "caution": "The crystal's structure or ground state is in some doubt; see the notes after the results.", "structure": {"cell": {"a": 10.39, "b": 16.234, "c": 6.136}, "sites": [["La", "16b", 0.0805, 0.202, 0], ["Al", "8a", 0, 0, 0.2232], ["Al", "16b", 0.0779, 0.1237, 0.4994]], "relaxed_in": "r²SCAN", "starting_structure": "a guess, made by putting other elements into a known structure and scaling its cell"}, "values": {"mean_charges_e": {"La": 1.17, "Al": -0.78}, "charges_of_unlike_sites_e": {"Al1": -0.5, "Al2": -0.92}, "mean_basin_volumes_Å3": {"La": 25.9, "Al": 25.9}}, "ground_state": {"method": "r²SCAN", "program": "our DFT code", "energy_above_hull_meV_per_atom": 72, "magnetic_order": "none"}, "notes_on_the_results": {"notes": ["The remaining notes are on the crystal's structure and ground state.", "Another structure of this formula, one from Alexandria in space group Cmce, lies 31 meV per atom below the crystal."]}, "run_times": {"this_property": ["Our DFT code, r²SCAN single point with Bader charges (10 atoms, 375 k-points): 84 s on 4 vCPUs (Intel Xeon)."]}}